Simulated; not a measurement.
{"formula": "ICl3", "space_group": "P-1", "property": "band gap", "method": {"name": "HSE06, without phonons or spin–orbit coupling, but for the values that name the coupling", "program": "dft", "known_error": ""}, "notes": ["HSE06's band edges were sought on its k-mesh, at points where the ground state's bands lie at or near their edges, and where its own levels pointed to a narrower gap. So a place that symmetry doesn't fix is usually taken from those bands, and is only rough.", "The change that spin–orbit coupling makes to the gap is from HSE06 made self-consistent with it.", "Coordinates of k are in the reciprocal axes of the conventional cell."], "values": {"band_gap_eV": 2.58, "gap_type": "indirect", "valence_top_at": "zone-boundary point k = (0.5, 0, 0.5)", "conduction_bottom_at": "near k = (0.18, 0.36, −0.2)", "least_direct_gap_eV": 2.65, "least_direct_gap_at": "zone-boundary point k = (0.5, 0, 0.5)", "band_gap_with_spin_orbit_eV": 2.57, "least_direct_gap_with_spin_orbit_eV": 2.62}, "structure": {"cell": {"a": 5.412, "b": 5.682, "c": 8.303, "alpha": 72.12, "beta": 77.56, "gamma": 80.85}, "sites": [["I", "2i", 0.1821, 0.0014, 0.1859], ["Cl", "2i", 0.1297, 0.2934, 0.86], ["Cl", "2i", 0.215, 0.7258, 0.462], ["Cl", "2i", 0.4592, 0.276, 0.2049]], "relaxed_in": "r²SCAN+rVV10", "starting_structure": "a measured one from the Crystallography Open Database"}, "ground_state": {"method": "r²SCAN+rVV10", "program": "dft", "energy_above_hull_meV_per_atom": 0, "band_gap_eV": 1.75, "band_gap_with_spin_orbit_eV": 1.74, "magnetic_order": "none"}, "run_times": {"this_property": ["HSE06 single point with band energies, 2 runs (8 atoms): 9 s (18 k-points, bands at 2 k-points) and 17 s (48 k-points, bands at 6 k-points) on 16 vCPUs (AMD EPYC).", "HSE06+SOC single point with band energies (8 atoms, 18 k-points, bands at 2 k-points): 47 s on 16 vCPUs (AMD EPYC).", "Together these used 19 vCPU-minutes."]}}